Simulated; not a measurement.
{"formula": "C10H12N4O4", "space_group": "P2_1", "property": "refractive index and optical absorption", "method": {"name": "r²SCAN+rVV10 by independent particles, moved to HSE06's gap, without excitons, local fields, phonons or spin–orbit coupling", "program": "dft", "known_error": "In our tests on three crystals of molecules or rare-gas atoms the refractive index was 6 to 9% too high, partly because their relaxed cells are denser than the measured ones."}, "notes": ["Local fields, which are strong in a molecule or a molecular ion, would lower the index most along its bonds, and can halve the birefringence, though they hardly changed a carbonate's.", "The onsets rest on HSE06's gap, which is too narrow in such crystals, and leave out excitons, which lower a real edge and so take back much of that error, or reverse it. In our two tests, that gap lay 0.3 and 0.4 eV above the measured edge of absorption.", "Coordinates of k are in the reciprocal axes of the conventional cell.", "The remaining notes are on the crystal's structure and ground state.", "In a crystal of molecules, the gap in r²SCAN+rVV10 was typically 35 to 45% narrower than by G₀W₀ in our tests."], "structure": {"cell": {"a": 4.883, "b": 9.269, "c": 11.198, "beta": 92.27}, "sites": [["C", "2a", 0.0145, 0, 0.3144], ["C", "2a", 0.0174, 0.6462, 0.0508], ["C", "2a", 0.1179, 0.5906, 0.5902], ["C", "2a", 0.2144, 0.4775, 0.7795], ["C", "2a", 0.2535, 0.8307, 0.693], ["C", "2a", 0.2974, 0.6816, 0.2102], ["C", "2a", 0.3336, 0.6783, 0.6629], ["C", "2a", 0.3677, 0.8328, 0.0338], ["C", "2a", 0.4036, 0.264, 0.6634], ["C", "2a", 0.433, 0.7929, 0.1542], ["H", "2a", 0.0308, 0.1634, 0.4543], ["H", "2a", 0.0313, 0.4295, 0.2203], ["H", "2a", 0.1027, 0.9008, 0.3513], ["H", "2a", 0.0801, 0.7724, 0.9017], ["H", "2a", 0.156, 0.0943, 0.9952], ["H", "2a", 0.1451, 0.4698, 0.8707], ["H", "2a", 0.1749, 0.0611, 0.2725], ["H", "2a", 0.2263, 0.8925, 0.6098], ["H", "2a", 0.2973, 0.5544, 0.4383], ["H", "2a", 0.2847, 0.2859, 0.5823], ["H", "2a", 0.4182, 0.88, 0.7483], ["H", "2a", 0.4753, 0.1822, 0.385], ["O", "2a", 0.0047, 0.8287, 0.7558], ["O", "2a", 0.2348, 0.4968, 0.5067], ["O", "2a", 0.385, 0.5994, 0.7737], ["O", "2a", 0.4775, 0.9244, 0.972], ["N", "2a", 0.0857, 0.6056, 0.1598], ["N", "2a", 0.1431, 0.7515, 0.9901], ["N", "2a", 0.3765, 0.345, 0.7628], ["N", "2a", 0.4036, 0.6642, 0.3239]], "relaxed_in": "r²SCAN+rVV10", "starting_structure": "a measured one from the Crystallography Open Database"}, "values": {"refractive_index_at_long_wavelengths": 1.73, "electronic_permittivity": 2.99, "refractive_index_at_589_nm": 1.76, "refractive_index_at_589_nm_by_polarisation": {"at 15° from a": 1.69, "along b": 1.74, "at 17° from c": 1.85}, "birefringence_at_long_wavelengths": 0.146, "birefringence_at_589_nm": 0.165, "abbe_number": 29, "onset_of_direct_absorption_at_1_per_μm_eV": 4.8, "onset_above_band_gap_eV": 0.04, "onset_of_direct_absorption_at_10_per_μm_eV": 4.83, "direct_absorption_at_589_nm_per_μm": 0, "efficiency_of_an_ideal_solar_cell_0.5_μm_thick_by_direct_absorption_percent": 0.0}, "ground_state": {"method": "r²SCAN+rVV10", "program": "dft", "energy_above_hull_meV_per_atom": 222, "magnetic_order": "none"}, "notes_on_the_results": {"notes": ["Every transition is moved up by 0.85 eV, which makes the least direct gap 4.80 eV, as in HSE06. The band gap in HSE06 is 4.76 eV, and without phonons nothing is absorbed between the two.", "The transition across r²SCAN+rVV10's least direct gap, at a point near k = (0.5, 0.11, −0.5), is weak: its Kane energy 2|p|²/m is 0.78 eV, as a mean over polarisations. That is summed over the 2 transitions within about 0.03 eV of the lowest. The first transition at that point whose mean Kane energy is 1 eV or more lies 0.12 eV higher. But absorption is strong just above that gap, so the transition across the least direct gap doesn't describe the edge.", "The polarisations' onsets lie close together: their spread, from where one reaches 1 per μm to where all do, is 0.02 eV.", "Up to 12 eV, the mean ε₂, smoothed by 0.1 eV, has peaks of 4.1 at 5.0 eV, 3.3 at 6.4 eV, 1.0 at 7.4 eV and 1.9 at 8.7 eV.", "The remaining notes are on the crystal's structure and ground state.", "Another structure of this formula, a measured one (COD 1571264) in space group Ibam, made of separate C₅H₆O₂N₂ molecules, lies 67 meV per atom below the crystal."]}, "run_times": {"this_property": ["HSE06 single point with band energies (60 atoms, 12 k-points, bands at 9 k-points): 58 s on 16 vCPUs (Intel Xeon).", "r²SCAN+rVV10 single point with independent-particle optics (60 atoms, 45 k-points, 228 bands, k·p interpolation between the k-points): 47 s on 16 vCPUs (Intel Xeon).", "r²SCAN+rVV10 single point with independent-particle optics (60 atoms, 45 k-points, 1 k-point for the optics, 86 empty bands): 64 s on 16 vCPUs (Intel Xeon).", "Together these used 45 vCPU-minutes."]}}